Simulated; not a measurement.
{"formula": "Ca3Ni2Ga4", "space_group": "C2/m", "property": "relaxed structure and formation energy", "method": {"name": "r²SCAN", "program": "dft", "known_error": "On alloys and other crystals with few anions or none in our tests, it missed measured formation enthalpies by 0.05 eV per atom and volumes by 1.5% on average. Its competing phases and elements may have used any of our builds. Put on one zero, their energies agreed within 0.13 meV per atom in nine of ten, but about one magnetic run in fifty ended in another state."}, "notes": ["A learned potential took the relaxation's first steps, and DFT finished it. No distortion of lower symmetry was looked for, except any that an order of spins or orbitals brings, so the crystal may be unstable against one.", "The hull is built from a list of measured and predicted phases of these elements, in the same method. Most of those were relaxed by a learned potential and then loosely by DFT, which in a few left the potential's cell as it was.", "In our tests the cohesive energies of 22 transition metals missed by 0.4 eV per atom on average, and a compound carries its elements' errors in proportion.", "The states at the Fermi level are averaged over about 0.1 eV.", "A label such as Ca1 counts that element's sites, in the structure's order.", "The formation energy is relative to fcc Ca, ferromagnetic fcc Ni and α-Ga."], "values": {"formation_energy_eV_per_atom": -0.461, "energy_above_hull_meV_per_atom": 69, "cohesive_energy_eV_per_atom": 3.45, "band_gap_eV": 0.0, "states_at_fermi_level_per_eV_per_atom": 0.55, "unenhanced_sommerfeld_coefficient_mJ_per_K2_per_mol_of_atoms": 1.29, "density_g_per_cm3": 4.72, "volume_Å3_per_atom": 20.2, "magnetic_order": "none", "dimensions_of_bonding": 3, "is_polar": false, "nearest_neighbours_Å": {"Ni–Ga": 2.41, "Ca–Ga": 3.05}, "neighbours": {"Ca1": "8 Ga (4 at 3.06, 2 at 3.28 and 2 at 3.44 Å), 2 Ni at 3.38 Å and 4 Ca at 3.71 Å", "Ca2": "6 Ga at 3.05 to 3.15 Å, 4 Ni (1 at 3.17, 1 at 3.22 and 2 at 3.45 Å) and 5 Ca (2 at 3.65, 2 at 3.71 and 1 at 3.75 Å)", "Ni": "5 Ga (2 at 2.41, 1 at 2.45 and 2 at 2.51 Å) and 5 Ca at 3.17 to 3.45 Å", "Ga1": "2 Ni at 2.41 Å, 2 Ga at 2.64 and 2.73 Å and 6 Ca at 3.08 to 3.44 Å", "Ga2": "3 Ni (1 at 2.45 and 2 at 2.51 Å), 3 Ga (2 at 2.61 and 1 at 2.64 Å) and 4 Ca (1 at 3.05, 2 at 3.06 and 1 at 3.28 Å)"}, "lowest_mixture_of_other_formulas": [{"formula": "Ca3Ni4Ga4", "space_group": "I-43m", "share_of_atoms": 0.611, "formation_energy_eV_per_atom": -0.508, "structure_is_from": "the Materials Project"}, {"formula": "Ca3Ga5", "space_group": "Cmcm", "share_of_atoms": 0.222, "formation_energy_eV_per_atom": -0.588, "structure_is_from": "the Materials Project"}, {"formula": "CaGa", "space_group": "Cmcm", "share_of_atoms": 0.167, "formation_energy_eV_per_atom": -0.534, "structure_is_from": "the Materials Project"}], "energy_above_that_mixture_meV_per_atom": 69}, "structure": {"cell": {"a": 10.805, "b": 4.16, "c": 8.449, "beta": 106.82}, "sites": [["Ca", "2a", 0, 0, 0], ["Ca", "4i", 0.3812, 0, 0.6235], ["Ni", "4i", 0.3137, 0, 0.2264], ["Ga", "4i", 0.0959, 0, 0.6462], ["Ga", "4i", 0.2827, 0, 0.9276]], "relaxed_in": "r²SCAN", "before_relaxation": {"source": "a calculated one from the Alexandria database", "space_group": "C2/m", "cell": {"a": 10.82, "b": 4.239, "c": 8.502, "beta": 107.24}, "sites": [["Ca", "2a", 0, 0, 0], ["Ca", "4i", 0.3835, 0, 0.6242], ["Ni", "4i", 0.3088, 0, 0.2293], ["Ga", "4i", 0.0981, 0, 0.6452], ["Ga", "4i", 0.2865, 0, 0.9298]]}}, "notes_on_the_results": {"notes": ["Another structure of this formula, one from Alexandria in space group C2/m too but with its atoms arranged differently, lies 20 meV per atom below the crystal. That structure has a formation energy of −0.481 eV per atom and 20.3 Å³ per atom, and is listed with 9 atoms in its primitive cell. On its own mesh of k-points, that structure's gap is zero in r²SCAN.", "No lower state came from starting with parallel or opposed spins."]}, "run_times": {"relaxation_and_ground_state": ["The learned potential PET-OMat, first guess at the structure, which DFT may not use (9 atoms): 9 s on 4 vCPUs (AMD EPYC).", "r²SCAN single point, 4 runs (9 atoms): from 18 s (200 k-points, light settings) to 22 s (60 k-points, spin-polarised) on 4 vCPUs (Intel Xeon), summing to 80 s.", "r²SCAN single point, 9 runs: from 11 s (9 atoms, 480 k-points) to 41 s (18 atoms, 120 k-points, spin-polarised, light settings) on 16 vCPUs (Intel Xeon), summing to 3.0 min.", "r²SCAN relaxation (9 atoms, 240 k-points, 7 steps): 29 s on 16 vCPUs (Intel Xeon).", "r²SCAN single point with band energies (9 atoms, 240 k-points, bands at 369 k-points): 10 s on 16 vCPUs (Intel Xeon).", "Together these used 65 vCPU-minutes."]}}